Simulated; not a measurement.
{"series": "Films of LiBi (space group P4/mmm) with diffuse faces", "what_changes": "the face and the current's direction", "about": "These values are gathered from the members' own records, and the series may have further members that aren't given here. A pair of members is compared in the methods that have both. The methods disagree on it if two put it in opposite orders, each by more than any stated margin, and it's otherwise too close to tell if one is within that margin. Signs are counted likewise. A percentage is null where the mean size is within the margin. Agreement between methods doesn't show that they're right.", "quantities": [{"quantity": "the resistivity at 10 nm and 295 K, in µΩ cm", "methods_and_checks": ["Plane-wave PAW DFT, on perfect crystals, each at its functional's own 0 K lattice. Each film or square line is a flawless single crystal at 295 K, with the bulk's bands, and with walls that are assumed to scatter every electron diffusely. Grain boundaries, liners, surface states and confinement are left out, so the narrowest widths only show that model's limit. It's solved in the relaxation-time approximation, in which each state takes the transport time of the nearest patch of the Fermi surface in the bulk's full Boltzmann solution for scattering by phonons. A mean is over 192 evenly spread orientations, as for long grains in series. This model passed its lab check on elemental metals' films. With diffuse faces the main method differed from 16 measured rises in resistivity of thin single-crystal films, of 6 elemental metals and nearly all from one laboratory, by 39% on average (12 too low), where our limit for passing is 50%, and gave about half of the one magnet's. It differed from 12 less certain values by a factor of 1.5 on average. An earlier study of this model missed a stricter limit on more films. Lines are unchecked. No compound has a firm check. The indices count a conventional cell whose a, b and c are 3.33, 3.33 and 4.31 Å."], "members": [{"member": "(001), with the current along [100]", "r²SCAN": 10.9, "PBEsol": 8.76, "RPBE": 11.9, "r²SCAN with spin–orbit coupling": 16.6}, {"member": "(001), with the current at right angles to [100]", "r²SCAN": 10.9, "PBEsol": 8.76, "RPBE": 11.9, "r²SCAN with spin–orbit coupling": 16.6}, {"member": "(100), with the current along [010]", "r²SCAN": 11.9, "PBEsol": 9.71, "RPBE": 12.6, "r²SCAN with spin–orbit coupling": 17.5}, {"member": "(100), with the current at right angles to [010]", "r²SCAN": 29.7, "PBEsol": 23.0, "RPBE": 27.3, "r²SCAN with spin–orbit coupling": 47.9}, {"member": "(110), with the current along [001]", "r²SCAN": 28.4, "PBEsol": 22.2, "RPBE": 26.6, "r²SCAN with spin–orbit coupling": 46.6}, {"member": "(110), with the current at right angles to [001]", "r²SCAN": 17.1, "PBEsol": 15.3, "RPBE": 18.6, "r²SCAN with spin–orbit coupling": 24.4}, {"member": "(101), with the current along [010]", "r²SCAN": 11.6, "PBEsol": 9.42, "RPBE": 12.4, "r²SCAN with spin–orbit coupling": 17.3}, {"member": "(101), with the current at right angles to [010]", "r²SCAN": 26.4, "PBEsol": 22.0, "RPBE": 26.1, "r²SCAN with spin–orbit coupling": 40.5}, {"member": "(111), with the current along [1-10]", "r²SCAN": 16.6, "PBEsol": 14.7, "RPBE": 17.9, "r²SCAN with spin–orbit coupling": 23.6}, {"member": "(111), with the current at right angles to [1-10]", "r²SCAN": 27.5, "PBEsol": 22.2, "RPBE": 26.4, "r²SCAN with spin–orbit coupling": 43.0}], "agreement": {"margin": 0.2, "all methods": {"on_each_member's_sign": {"agree": 10, "disagree": 0}, "on_each_pair's_order": {"agree": 40, "disagree": 0, "too_close_to_tell": 5}}, "PBEsol against r²SCAN": {"on_each_member's_sign": {"agree": 10, "disagree": 0}, "on_each_pair's_order": {"agree": 41, "disagree": 0, "too_close_to_tell": 4}, "mean_difference": -3.5, "mean_absolute_difference_as_percent_of_the_mean_size": 18.3, "mean_absolute_difference_in_changes_between_members_as_percent_of_their_mean_size": 23.3}, "RPBE against r²SCAN": {"on_each_member's_sign": {"agree": 10, "disagree": 0}, "on_each_pair's_order": {"agree": 42, "disagree": 0, "too_close_to_tell": 3}, "mean_difference": 0.07, "mean_absolute_difference_as_percent_of_the_mean_size": 6.2, "mean_absolute_difference_in_changes_between_members_as_percent_of_their_mean_size": 17.2}, "r²SCAN with spin–orbit coupling against r²SCAN": {"on_each_member's_sign": {"agree": 10, "disagree": 0}, "on_each_pair's_order": {"agree": 43, "disagree": 0, "too_close_to_tell": 2}, "mean_difference": 10.3, "mean_absolute_difference_as_percent_of_the_mean_size": 53.9, "mean_absolute_difference_in_changes_between_members_as_percent_of_their_mean_size": 66.3}}}]}